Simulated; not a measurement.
{"formula": "Ba6Co5O15", "space_group": "P1", "property": "orbital make-up of the electronic states", "method": {"name": "r²SCAN+U (U = 2.3 eV on Co), with Löwdin's projections of the states", "program": "our DFT code", "known_error": "In our tests on eleven compounds of Cr to Ni, VASP's U, which acts on other orbitals than our DFT code's, gave the d states 1 to 9 points more of the valence edge, in one made the lowest empty state another band's, and moved the d states' centre up by up to 0.4 eV and the anion's p down by up to 0.6 in the five where those were compared, while another choice of orbitals often changes a share by 10 to 60% of itself."}, "notes": ["Our DFT code projects the states on free atoms' orbitals, made orthogonal by Löwdin's method, and our own script averages over energy, so counts and shares are approximate.", "A shell's centre is the mean energy of the middle 80% of its filled states, over all its element's atoms, and its marks are the means around their 10% and 90% points. Its count includes its share of the bonds, so a formally empty shell has one too.", "What a shell has below the lowest energy that is counted, as in the 2s bands of N, O and F, is left out, so its count can be short.", "Energies are from the valence-band top, and states are counted down to −12 eV, or −17 for Ba 5p. A shell may have gaps between its marks, so its centre is a mean and needn't be a level. Weight in a distant band can pull a mark far out, and the centre too.", "The U lowers the filled states of the shell that it acts on and raises the empty ones, so these figures depend on its size.", "The shares of the highest filled and the lowest empty state are means over any states that are degenerate with them. Those within 0.3 eV can differ, since a flatter band nearby can outweigh that state.", "The rest of the states lies in shells that aren't named, such as most elements' outer s, or in no orbital, as between the atoms. Most metals' empty p shells aren't projected on, so their neighbours' counts and shares take in part of that weight.", "The empty d shell of Ba is projected on for the shares, and not for the counts.", "The d shell of Ba is wide enough to take in part of the neighbours' states, so its weight in the filled states can be too high.", "These states are calculated without spin–orbit coupling, which would split Ba 5p.", "The remaining notes are on the crystal's structure and ground state.", "In our tests on oxides, the gap in r²SCAN with a U missed measured ones by 0.5 eV on average, and was about as often too wide as too narrow.", "r²SCAN+U can choose the wrong magnetic order, or give one to a crystal that really has none.", "With a U, an order of the d orbitals can distort a crystal far more than it really does."], "caution": "The crystal's structure or ground state is in some doubt; see the notes after the results.", "values": {"filled_shells": {"Ba 5p": {"electrons_per_atom": 5.9, "centre_eV": -10.97, "lower_mark_eV": -11.4, "upper_mark_eV": -9.5}, "Co 3d": {"electrons_per_atom": 7.0, "centre_eV": -3.45, "lower_mark_eV": -5.9, "upper_mark_eV": -0.6}, "O 2p": {"electrons_per_atom": 5.1, "centre_eV": -2.45, "lower_mark_eV": -4.9, "upper_mark_eV": -0.7}}, "shares_within_0.3_eV_of_the_valence_band_top_percent": {"O 2p": 52, "Co 3d": 43, "Ba 5d": 3, "the rest": 2}, "shares_within_0.3_eV_of_the_conduction_band_bottom_percent": {"Co 3d": 76, "O 2p": 20, "Ba 5d": 3, "the rest": 2}, "shares_of_the_highest_filled_state_percent": {"O 2p": 58, "Co 3d": 37, "Ba 5d": 2, "the rest": 3}, "shares_of_the_lowest_empty_state_percent": {"Co 3d": 73, "O 2p": 22, "Ba 5d": 3, "the rest": 2}, "other_spins_edge_below_the_valence_band_top_eV": 0.07, "other_spins_edge_above_the_conduction_band_bottom_eV": 0.13, "top_and_bottom_have_opposite_spins": false}, "structure": {"cell": {"a": 7.148, "b": 7.154, "c": 7.165, "alpha": 88.57, "beta": 88.53, "gamma": 88.76}, "sites": [["Ba", "1a", 0, 0, 0], ["Ba", "1a", 0.1383, 0.5275, 0.828], ["Ba", "1a", 0.3252, 0.3468, 0.3227], ["Ba", "1a", 0.5048, 0.8163, 0.1841], ["Ba", "1a", 0.6724, 0.6724, 0.6533], ["Ba", "1a", 0.8539, 0.1763, 0.4682], ["Co", "1a", 0.0972, 0.7712, 0.4217], ["Co", "1a", 0.2932, 0.9701, 0.6183], ["Co", "1a", 0.494, 0.1763, 0.8335], ["Co", "1a", 0.7093, 0.3776, 0.0349], ["Co", "1a", 0.906, 0.5767, 0.2283], ["O", "1a", 0.0049, 0.5337, 0.4723], ["O", "1a", 0.0444, 0.8758, 0.6607], ["O", "1a", 0.1493, 0.6756, 0.1796], ["O", "1a", 0.1985, 0.0025, 0.3643], ["O", "1a", 0.2399, 0.2092, 0.6886], ["O", "1a", 0.332, 0.7164, 0.5279], ["O", "1a", 0.3769, 0.9314, 0.8645], ["O", "1a", 0.4608, 0.4182, 0.9513], ["O", "1a", 0.5334, 0.0404, 0.5674], ["O", "1a", 0.636, 0.1382, 0.0897], ["O", "1a", 0.6656, 0.4721, 0.2833], ["O", "1a", 0.7547, 0.302, 0.7925], ["O", "1a", 0.7977, 0.6291, 0.9906], ["O", "1a", 0.8598, 0.8204, 0.3293], ["O", "1a", 0.9627, 0.3383, 0.1267]], "relaxed_in": "r²SCAN+U (U = 2.3 eV on Co)", "starting_structure": "a guess, made by putting other elements into another crystal's structure, and relaxing or resizing it with learned potentials"}, "ground_state": {"method": "r²SCAN+U", "program": "our DFT code", "energy_above_hull_meV_per_atom": 0, "magnetic_order": "ferrimagnetic", "kind_of_order_is_decided_in_this_method": false}, "notes_on_the_results": {"notes": ["The highest energy at which Ba 5p holds most of the states is −10.50 eV, and the next band begins 3.70 eV above that.", "The remaining notes are on the crystal's structure and ground state.", "The crystal's structure is within 0.1 Å of space group C2.", "The crystal's relaxation began in space group R32 with 26 atoms in the primitive cell, and didn't keep that symmetry.", "The magnetic order is undecided, since the lowest states are too close to rank with confidence.", "The gap depends on the order: in r²SCAN+U and on the same k-points, another state, with opposed spins and no net moment, has a gap that is 0.05 eV wider.", "The electrons with a U may settle in several states, and this is the lowest that a search found in this cell."]}, "run_times": {"this_property": ["Our DFT code, r²SCAN+U single point with density of states, 2 runs (26 atoms, 4×4×4 k-mesh, 8×8×8 k-mesh for the density of states, spin-polarised): 9.2 to 14 min each on 16 vCPUs.", "Of these, the runs added for the analysis of the shells (methods run: r²SCAN+U) used 2.4 vCPU-hours.", "Of these, the runs added for the analysis of the band edges (methods run: r²SCAN+U) used 3.7 vCPU-hours.", "A calculation may also rest on runs that weren't added for it."]}}